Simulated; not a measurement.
{"formula": "Ag2Zn5Al", "space_group": "Pbam", "property": "optical response and colour of a metal", "method": {"name": "r²SCAN", "program": "dft", "known_error": "In our tests on 21 metals, its reflectance near 633 nm missed the measured one by 4 percentage points in the median, but by 19 to 28 in copper, TiN and AuAl₂, and in an earlier test by 38 in VN."}, "notes": ["The spectrum is that of independent particles, without local fields or spin–orbit coupling. The free electrons' damping isn't calculated, but taken as 0.1 eV. The transitions between bands are smeared by 0.1 eV, and their lifetimes, which would smooth peaks and dips, are left out.", "A reflectance is a flat surface's at normal incidence, and the colour is that of its mirror reflection in daylight. They and ε are means over polarisations. The film is free-standing and has that mean ε, and the sunlight is AM1.5G. The sphere is far smaller than the wavelength, and a value for a range is a mean over photon energy.", "r²SCAN puts the filled d bands of Ag too high, so any transitions from them begin too low, in a true metal by some tenths of an eV.", "The lowest plasmon is taken as the first energy at which ε₁ rises through zero with an ε₂ under 2, or under 5 if that zero is sharp. The strongest peak of energy loss can lie far higher. Over 8 eV ε₁ often grazes zero, so the plasmon can be many eV wide, and another zero could have counted. Its energy hasn't been tested against measurement."], "structure": {"cell": {"a": 5.643, "b": 10.872, "c": 3.946}, "sites": [["Ag", "4g", 0.251, 0.375, 0], ["Zn", "2b", 0, 0, 0.5], ["Zn", "4g", 0.2493, 0.126, 0], ["Zn", "4h", -0.001, 0.7503, 0.5], ["Al", "2d", 0, 0.5, 0.5]], "relaxed_in": "r²SCAN", "starting_structure": "a calculated one from the Alexandria database"}, "values": {"unscreened_plasma_energy_of_free_electrons_eV": 8.2, "least_unscreened_plasma_energy_over_polarisations_eV": 7.23, "polarisation_of_plasmon_and_onset": "along a", "lowest_plasmon_eV": 11.4, "interband_onset_eV": null, "reflectance_percent": {"450 nm": 78, "550 nm": 85, "633 nm": 86, "650 nm": 86}, "permittivity_at_633_nm": {"ε1": -29, "ε2": 14}, "interband_ε2": {"0.5 eV": 113, "0.75 eV": 57, "1 eV": 46, "1.25 eV": 32, "1.5 eV": 23, "2 eV": 13, "3 eV": 7.7, "5 eV": 2.4}, "plasmonic_quality_−ε1/ε2_at_633_nm": 2.0, "colour_CIELAB": {"L*": 94, "a*": -1, "b*": 5, "C*": 5}, "sunlight_absorbed_by_an_opaque_piece_percent": 15, "daylight_through_a_10_nm_film_percent": 22, "width_of_hyperbolic_range_eV": 0.0, "absorption_of_a_small_sphere_in_water_um2_per_um3": {"400 to 700 nm": 11, "700 to 1350 nm": 1.4}, "mean_interband_ε2_from_800_to_2500_nm": 48}, "ground_state": {"method": "r²SCAN", "program": "dft", "energy_above_hull_meV_per_atom": 63, "magnetic_order": "none"}, "notes_on_the_results": {"notes": ["The free electrons' plasma energy is 8.20 eV (8.7 along a, 7.2 along b and 8.6 along c). The plasmon is given for light polarised along a, where the crystal conducts best. With the transitions between bands, the lowest plasmon lies at 11.40 eV, where that polarisation's ε₁ rises through zero and ε₂, with the free electrons' part, is 1.2.", "Up to 8 eV, the mean ε₂ of the transitions between bands has a local peak of 8.7 at 3.4 eV. For light polarised along a, the ε₂ of the transitions between bands is already over 1 at 0.3 eV, the lowest energy that is looked at, so no onset is given. A clear window, in which it stays under 1 just above the plasmon, is looked for only where the plasmon lies under 5 eV.", "At 633 nm, by axis, ε is −32 + 7.9i along a, −27 + 21i along b and −29 + 14i along c. Depending on the polarisation, it reflects 92% along a, 80% along b and 86% along c, a contrast of 12 points.", "The absorption of a small sphere of it in water has no strong, clear peak between 0.5 and 5 eV, but rises to 172 μm² per μm³ by 5 eV. The sphere's plasmon needs ε₁ near −3.5 and a small ε₂."]}, "run_times": {"this_property": ["r²SCAN single point with independent-particle optics (16 atoms, 240 k-points, 120-point k-mesh for the optics, 180 bands, k·p interpolation between the k-points): 2.1 min on 4 vCPUs (Intel Xeon)."]}}